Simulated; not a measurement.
{"formula": "Yb3Cu4Si4", "space_group": "Immm", "property": "magnetic ground state among collinear orders", "method": {"name": "r²SCAN", "program": "dft", "known_error": "On compounds of Ce, Yb and the actinides in our tests, it told rightly whether a magnet has a net moment or is an antiferromagnet in 29 of 41, and gave moments to 30 of 43 that have no magnetic order."}, "notes": ["The moments are spins alone, and a site's is that within a sphere whose radius is about 0.4 of its atom's shortest bond.", "A label such as Yb1 counts that element's sites, in the structure's order.", "The values with spin–orbit coupling rest on a further run, with no atom moved and the spins started along c. All the others leave it out.", "r²SCAN binds trivalent Yb too weakly, by about 0.6 eV for each Yb atom beyond its usual error, and divalent YbCl₂ by 0.4, in our tests against measurement. It also puts Yb's filled 4f levels too high, which narrows the gap of a compound of divalent Yb or closes it.", "r²SCAN can give a metal moments that are too large, or that the real one lacks, and can choose the wrong order."], "caution": "Some of these results are doubtful; see the notes after them.", "structure": {"cell": {"a": 4.105, "b": 6.53, "c": 13.515}, "sites": [["Yb", "2a", 0, 0, 0], ["Yb", "4j", 0.5, 0, 0.3707], ["Cu", "8l", 0, 0.3096, 0.3303], ["Si", "4h", 0, 0.1819, 0.5], ["Si", "4i", 0, 0, 0.2173]], "relaxed_in": "r²SCAN", "starting_structure": "a calculated one from the Materials Project"}, "values": {"magnetic_order": "ferrimagnetic", "kind_of_order_is_decided_in_this_method": false, "net_moment_μB_per_formula_unit": 0.93, "magnetisation_T": 0.06, "site_moments_μB": {"Yb1": [0.38, -0.38], "Yb2": 0.43}, "spin_polarisation_at_fermi_level_percent": -53, "with_spin_orbit": {"sizes_of_spin_moments_μB": {"Yb": 0.27}, "net_spin_moment_μB_per_formula_unit": 0.62}, "without_it_on_the_same_k_points": {"sizes_of_spin_moments_μB": {"Yb": {"from": 0.33, "to": 0.43}}, "net_spin_moment_μB_per_formula_unit": 0.92}, "list_of_orders": [{"order": "spins opposed in all of the Yb2–Yb2 pairs at 3.49 Å, half of the Yb1–Yb2 pairs at 3.70 Å, all of the Yb2–Yb2 pairs at 4.10 Å and half at 5.05 Å", "energy_meV_per_magnetic_atom": -11.9}, {"order": "spins opposed in none of the Yb2–Yb2 pairs at 3.49 Å, half of the Yb1–Yb2 pairs at 3.70 Å, all of the Yb2–Yb2 pairs at 4.10 Å and half at 5.05 Å", "energy_meV_per_magnetic_atom": -6.9}, {"order": "spins opposed in none of the Yb2–Yb2 pairs at 3.49 Å, all of the Yb1–Yb2 pairs at 3.70 Å, all of the Yb2–Yb2 pairs at 4.10 Å and half at 5.05 Å", "energy_meV_per_magnetic_atom": -1.5}, {"order": "parallel spins", "energy_meV_per_magnetic_atom": 0}]}, "ground_state": {"method": "r²SCAN", "program": "dft", "energy_above_hull_meV_per_atom": 22}, "notes_on_the_results": {"notes": ["By their coarse meshes of k-points, the list's energies can be several meV off.", "The polarisation is averaged over about 0.1 eV, and is negative since it favours the minority spin.", "The magnetic order is undecided, since the runs disagree on how the lowest states rank. One of them has opposed spins and no net moment, and the values are for another. Spins are parallel out to 3.49 Å, and opposed in half of the Yb1–Yb2 pairs at 3.70 Å and in all of the Yb1–Yb1 pairs at 4.10 Å.", "This is the lowest state found from 12 collinear starts. The list's distances and energies, per Yb, are from rougher runs with fewer k-points, on the structure relaxed from parallel spins. The order that ends lowest has none of Yb2–Yb2 at 3.49 Å, half of Yb1–Yb2 at 3.70 Å, none of Yb2–Yb2 at 4.10 Å and none at 5.05 Å opposed. With the full k-points, and relaxed only where that promised a gain, this state lies 5.5 meV per Yb below parallel spins. Relaxing this order promised next to no gain, so its structure is the one to which the parallel start relaxed. The list leaves out further states, from −0.4 up.", "Spin–orbit coupling takes the ground state's density of states at the Fermi level from 1.28 to 1.61 per eV per atom. So large a change may come from a sharp peak, and is then unreliable."]}}